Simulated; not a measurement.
{"formula": "HfRuPtGa", "space_group": "I-4m2", "property": "plasma frequency and Fermi velocity", "method": {"name": "r²SCAN", "program": "The DFT code and BoltzTraP2 26.3.1", "known_error": "In our tests on 28 metals, its plasma frequencies missed the measured ones by 13% in the median and were mostly too high, most of all in the magnets Fe and FeSn, at 1.7 and 2.6 times the measured."}, "notes": ["BoltzTraP2 interpolated the bands from 301 irreducible k-points. The sums over the Fermi surface are at 300 K, without spin–orbit coupling. The plasma frequency is Drude's, unscreened. All electrons are taken to have one mean free path λ, which isn't calculated. Correlations that make electrons heavier are left out."], "caution": "Some of these results are doubtful; see the notes after them.", "structure": {"cell": {"a": 4.205, "c": 7.093}, "sites": [["Hf", "2a", 0, 0, 0], ["Ru", "2c", 0, 0.5, 0.25], ["Pt", "2d", 0, 0.5, 0.75], ["Ga", "2b", 0, 0, 0.5]], "relaxed_in": "r²SCAN", "starting_structure": "a calculated one from the Alexandria database"}, "values": {"plasma_frequency_eV": 5.19, "rms_fermi_velocity_1e5_m_per_s": 8.52, "resistivity_times_mean_free_path_1e-16_ohm_m2": 15.7, "lowest_plasma_frequency_eV": 2.06, "highest_plasma_frequency_eV": 8.51, "resistivity_times_mean_free_path_along_best_axis_1e-16_ohm_m2": 5.91, "resistivity_times_mean_free_path_along_worst_axis_1e-16_ohm_m2": 90.8}, "ground_state": {"method": "r²SCAN", "program": "dft", "energy_above_hull_meV_per_atom": 41, "magnetic_order": "none"}, "notes_on_the_results": {"notes": ["The plasma frequency is 2.06 eV in the ab plane and 8.51 along c, with a root mean square of 5.19. On their own k-mesh, these sums have 0.22 states per eV and atom at the Fermi level.", "The resistivity times λ is 90.8 × 10⁻¹⁶ Ω m² in the ab plane and 5.91 along c, with a harmonic mean of 15.7.", "Its free electrons move almost only along one direction. Such a metal often opens a gap by a Peierls distortion, which needs a larger cell or less symmetry than the relaxation allows."]}, "run_times": {"this_property": ["r²SCAN single point with band energies, 3 runs (4 atoms, 800 k-points): from 11 s (bands at 114 k-points) to 19 s (bands at 320 k-points) on 4 vCPUs (AMD EPYC), summing to 46 s.", "BoltzTraP2, band interpolation and Boltzmann transport, 2 runs (4 atoms, 4 bands): 9 s (301 irreducible k-points) and 11 s (114 irreducible k-points) on 4 vCPUs (AMD EPYC).", "Together these used 4.4 vCPU-minutes."]}}